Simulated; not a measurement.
{"formula": "Zn2Br3Cl", "space_group": "Pmm2", "property": "relaxed structure and formation energy", "method": {"name": "r²SCAN+rVV10", "program": "dft", "known_error": "On layered crystals in our tests, it missed measured formation enthalpies by 0.08 eV per atom and volumes by 1.9% on average. Its competing phases and elements may have used any of our builds. Put on one zero, their energies agreed within 0.13 meV per atom in nine of ten, but about one magnetic run in fifty ended in another state."}, "notes": ["A learned potential took the relaxation's first steps, and DFT finished it. No distortion of lower symmetry was looked for, except any that an order of spins or orbitals brings, so the crystal may be unstable against one.", "The hull is built from a list of measured and predicted phases of these elements, in the same method. Most of those were relaxed by a learned potential and then loosely by DFT, which in a few left the potential's cell as it was.", "A label such as Zn1 counts that element's sites, in the structure's order.", "The formation energy is relative to hcp Zn, solid Br₂ and Cl₂ molecules.", "Our list of phases has no other structure of this formula, so none was compared.", "The gap of a halide in r²SCAN+rVV10 is typically 25 to 35% too narrow, by our tests."], "values": {"formation_energy_eV_per_atom": -1.111, "energy_above_hull_meV_per_atom": 3, "cohesive_energy_eV_per_atom": 2.63, "band_gap_eV": 3.52, "gap_is_direct": true, "least_direct_gap_eV": 3.52, "density_g_per_cm3": 4.18, "volume_Å3_per_atom": 26.9, "magnetic_order": "none", "dimensions_of_bonding": 2, "is_polar": true, "nearest_neighbours_Å": {"Zn–Cl": 2.29, "Zn–Br": 2.41}, "neighbours": {"Zn1": "2 Cl at 2.29 Å and 2 Br at 2.41 Å [ZnCl₂Br₂ tetrahedron]", "Zn2": "4 Br (2 at 2.41 and 2 at 2.42 Å) [ZnBr₄ tetrahedron, angles 103 to 112°]", "Br1": "2 Zn at 2.41 Å (103° apart)", "Br2": "2 Zn at 2.41 Å (105° apart)", "Br3": "2 Zn at 2.42 Å (105° apart)", "Cl": "2 Zn at 2.29 Å (111° apart)"}, "shortest_distances_of_other_pairs_Å": {"Zn–Zn": 3.78}, "lowest_mixture_of_other_formulas": [{"formula": "ZnBr2", "space_group": "I4_1/acd", "share_of_atoms": 0.75, "formation_energy_eV_per_atom": -1.011, "structure_is_from": "the Materials Project"}, {"formula": "ZnCl2", "space_group": "P4_2/nmc", "share_of_atoms": 0.25, "formation_energy_eV_per_atom": -1.424, "structure_is_from": "the Materials Project"}], "energy_above_that_mixture_meV_per_atom": 3}, "structure": {"cell": {"a": 3.776, "b": 3.823, "c": 11.18}, "sites": [["Zn", "1a", 0, 0, 0], ["Zn", "1d", 0.5, 0.5, 0.4858], ["Br", "1b", 0, 0.5, 0.3521], ["Br", "1b", 0, 0.5, 0.8685], ["Br", "1c", 0.5, 0, 0.6181], ["Cl", "1c", 0.5, 0, 0.1164]], "relaxed_in": "r²SCAN+rVV10", "before_relaxation": {"source": "a calculated one from the Open Quantum Materials Database", "space_group": "Pmm2", "cell": {"a": 3.836, "b": 3.901, "c": 12.122}, "sites": [["Zn", "1a", 0, 0, 0], ["Zn", "1d", 0.5, 0.5, 0.4955], ["Br", "1b", 0, 0.5, 0.3712], ["Br", "1b", 0, 0.5, 0.8785], ["Br", "1c", 0.5, 0, 0.6184], ["Cl", "1c", 0.5, 0, 0.1084]]}}, "notes_on_the_results": {"notes": ["Through its 2 Br and 2 Cl, Zn1 shares corners with 4 Zn (Zn–Cl/Br–Zn 105 to 111°). Through its 4 Br, Zn2 shares corners with 4 Zn (Zn–Br–Zn 103 to 105°).", "The strongest bonds, judged by their lengths, form layers, and the shortest contact between those is Br–Cl at 3.76 Å.", "No moments survive from a start with parallel spins.", "The band gap is direct, at Γ."]}, "run_times": {"relaxation_and_ground_state": ["The learned potential PET-MAD, first guess at the structure, which DFT may not use (6 atoms): 13 s on 4 vCPUs (AMD EPYC).", "r²SCAN+rVV10 single point (6 atoms, 50 k-points, spin-polarised): 11 s on 4 vCPUs (Intel Xeon).", "r²SCAN+rVV10 relaxation (6 atoms, 50 k-points, 7 steps): 16 s on 4 vCPUs (Intel Xeon).", "r²SCAN+rVV10 relaxation (6 atoms, 270 k-points, 2 steps): 4 s on 16 vCPUs (AMD EPYC).", "r²SCAN+rVV10 single point with band energies, 3 runs (6 atoms, 60 k-points): from 7 s (bands at 6 k-points) to 13 s (bands at 21 k-points) on 4 vCPUs (Intel Xeon), summing to 30 s.", "Together these used 5.7 vCPU-minutes."]}}